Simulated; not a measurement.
{"formula": "La2Pt2Bi", "space_group": "P4/mbm", "property": "orbital make-up of the electronic states", "method": {"name": "r²SCAN+rVV10, with Löwdin's projections of the states", "program": "our DFT code", "known_error": "In our tests on 61 crystals, our DFT code and VASP agreed within 0.05 eV on a centre and 1 point on a share nine times in ten, but another choice of orbitals often changes a share by 10 to 60% of itself, and typically moves a centre by 0.1 eV, or by 0.3 for an early metal's d and 0.7 for a metal's p."}, "notes": ["Our DFT code projects the states on free atoms' orbitals, made orthogonal by Löwdin's method, and our own script averages over energy, so counts and shares are approximate.", "A shell's centre is the mean energy of the middle 80% of its filled states, over all its element's atoms, and its marks are the means around their 10% and 90% points. Its count includes its share of the bonds, so a formally empty shell has one too.", "Energies are from the Fermi level, and states are counted down to −12 eV, or −17 for La 5d, Bi 6s and Bi 6p. A shell may have gaps between its marks, so its centre is a mean and needn't be a level. Weight in a distant band can pull a mark far out, and the centre too.", "Densities of states are of both spins, and are converged to about 5%, except beside narrow peaks and in dips. Those at the Fermi level are averaged over about 0.1 eV, so beside a steep edge they take in its tail.", "The rest of the states lies in shells that aren't named, such as most elements' outer s, or in no orbital, as between the atoms. Most metals' empty p shells aren't projected on, so their neighbours' counts and shares take in part of that weight.", "The d shell of La is wide enough to take in part of the neighbours' states, so its weight in the filled states and at the Fermi level can be too high.", "The f shell of La is empty in the free atom, so its count is mixed in from other states, and its weight in the filled states and at the Fermi level depends much on the projection.", "These states are calculated without spin–orbit coupling, which would split Bi 6p and Pt 5d."], "values": {"filled_shells": {"La 5d": {"electrons_per_atom": 2.1, "centre_eV": -2.93, "lower_mark_eV": -5.9, "upper_mark_eV": -0.4}, "La 4f": {"electrons_per_atom": 0.2, "centre_eV": -2.2, "lower_mark_eV": -4.1, "upper_mark_eV": -0.3}, "Pt 5d": {"electrons_per_atom": 9.0, "centre_eV": -3.2, "lower_mark_eV": -4.3, "upper_mark_eV": -2.0}, "Bi 6s": {"electrons_per_atom": 1.7, "centre_eV": -11.07, "lower_mark_eV": -11.4, "upper_mark_eV": -7.2}, "Bi 6p": {"electrons_per_atom": 3.3, "centre_eV": -2.73, "lower_mark_eV": -4.7, "upper_mark_eV": -0.6}}, "states_at_the_fermi_level_per_eV_per_atom": 0.51, "mean_states_per_eV_per_atom_in_ranges_from_the_fermi_level": {"−1.5 to 0 eV": 0.49, "−0.3 to 0 eV": 0.57, "0 to 0.3 eV": 0.46, "0 to 1.5 eV": 0.53}, "shares_at_the_fermi_level_percent": {"La 5d": 42, "Bi 6p": 22, "Pt 5d": 12, "La 4f": 6, "Bi 6s": 1, "the rest": 17}, "states_at_the_fermi_level_per_eV_per_atom_of_its_element": {"La 5d": 0.54, "La 4f": 0.071, "Pt 5d": 0.16, "Bi 6s": 0.024, "Bi 6p": 0.55}}, "structure": {"cell": {"a": 8.081, "c": 3.843}, "sites": [["La", "4g", 0.1752, 0.6752, 0], ["Pt", "4h", 0.3766, 0.8766, 0.5], ["Bi", "2b", 0, 0, 0.5]], "relaxed_in": "r²SCAN+rVV10", "starting_structure": "a calculated one, made by putting other elements into a structure from the Materials Project or the Crystallography Open Database and relaxing it with the learned potential PET-OMat"}, "ground_state": {"method": "r²SCAN+rVV10", "program": "our DFT code", "energy_above_hull_meV_per_atom": 34, "magnetic_order": "none"}, "notes_on_the_results": {"notes": ["Within 1.5 eV of the Fermi level the density of states, per eV and atom and averaged over about 0.1 eV, is highest (0.74) at +1.05 eV. Within 1.5 eV of the Fermi level it is lowest (0.35) at −0.60 eV."]}, "run_times": {"this_property": ["Our DFT code, r²SCAN+rVV10 single point with density of states (10 atoms, 225 k-points, 1,088-point k-mesh for the density of states): 24 s on 16 vCPUs (AMD EPYC)."]}}